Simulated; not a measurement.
{"material": "amorphous Ga₀.₇In₀.₃O₁.₀₉N₀.₂₇ on GaN", "family": "amorphous insulators on GaN and silicon carbide", "design": {"channel": "GaN", "host": "Ga", "guest": "In", "share": 0.3, "nitrogen": 0.2}, "what": "one periodic stack of amorphous Ga₀.₇In₀.₃O₁.₀₉N₀.₂₇ and GaN(0001), with two interfaces", "formula": "Ga160In17H18N137O69", "method": "Quenched from the melt with the learned potential PET-MAD, and partly relaxed in r²SCAN with the channel's inner planes held. The barriers use this stack's line-up, HSE06 edges for the channel, and dielectric-dependent PBE0 edges for the vibrating glass. The channel is two mirrored halves, whose backs are capped with hydrogen and face each other across a gap.", "check_against_measurements": {"summary": "Barriers for holes were compared with 18 photoemission values from three groups, mostly of simple oxides on GaN. A change of insulator within one group's values was 0.63 eV off, against 1.03 eV for predicting no change, but among the metal oxides alone it was hardly better than predicting no change. Barriers for electrons failed the same check (1.6 eV off, no better than no change), and oxynitrides, the interface's own dipole and the other properties are unchecked.", "properties": {"barrier for holes": {"bar": "missed, with an error in a change of 0.63 eV, where 0.5 was allowed and predicting no change gives 1.03", "least_change_taken_as_resolved": "0.65 eV"}}, "failed": {"barrier for electrons": "an error in a change of 1.63 eV, against a bar of 0.50 and 1.60 for predicting no change"}}, "known_limit": "Against 12 measured cases on GaN and SiC, ten of this method's conduction edges were within about 0.8 eV, as often high as low. MgO's was about 3 eV too low, and that of an oxide of Al and Ti 1.5 eV too high. So a change in the barrier for electrons between insulators was no better than predicting none.", "caveats": ["By our own rule, a cell is partly crystallised if its cations' strongest Bragg peak is over half a perfect crystal's. Glassy ones have 0.15 to 0.4 of it, and some lie between.", "The hybrid's gaps of these glasses can miss those of real films by about 2 eV either way. Silica's is 9.9 eV against a measured 8.9 (Afanas'ev and Stesmans, 2000), and MgO's barriers on GaN are 2.3 eV for holes and 0.1 for electrons, against a measured 1.2 and 2.8 (Supardan and colleagues, 2019)."], "against_photoemission": "This very pair wasn't compared. In the check's Ga₂O₃ on GaN, the insulator's conduction edge over the channel's valence edge is 0.38 eV below one group's measured value, and the barrier for holes is within 0.1 eV of one group's measured value. Nitrogen moves the valence edge, and this design may miss by another amount.", "quench_ps": 14.4, "partly_crystallised": false, "strongest_bragg_peak_of_the_cations": 0.327, "barriers_ev": {"electrons": -1.338, "holes": 0.855}, "r2scan_gap_at_one_k_point_ev": 1.264, "largest_force_left_ev_angstrom": 0.026, "structure_from_learned_potential": {"lattice_angstrom": [[9.567, 5.524, 0.0], [-9.567, 5.524, 0.0], [0.0, 0.0, 48.341]], "sites_fractional": [["Ga", 0.0055, 0.497, 0.5811], ["Ga", 0.1719, 0.8338, 0.5817], ["Ga", 0.0051, 0.002, 0.5793], ["Ga", 0.1748, 0.3384, 0.5793], ["Ga", 0.3439, 0.67, 0.5797], ["Ga", 0.3384, 0.1698, 0.5783], ["Ga", 0.5105, 0.4997, 0.5803], ["Ga", 0.6748, 0.834, 0.5808], ["Ga", 0.5029, 0.0025, 0.581], ["Ga", 0.6712, 0.3352, 0.5836], ["Ga", 0.8406, 0.6696, 0.5805], ["Ga", 0.8387, 0.1667, 0.5824], ["N", 0.1735, 0.667, 0.5678], ["N", 0.3364, 0.0002, 0.5669], ["N", 0.1713, 0.1704, 0.5664], ["N", 0.3434, 0.5035, 0.567], ["N", 0.5076, 0.8382, 0.5675], ["N", 0.5077, 0.3338, 0.5667], ["N", 0.6733, 0.6668, 0.5669], ["N", 0.8382, 0.002, 0.5672], ["N", 0.6715, 0.1688, 0.5686], ["N", 0.838, 0.4997, 0.5678], ["N", 0.0067, 0.8351, 0.5669], ["N", 0.0048, 0.3315, 0.5671], ["Ga", 0.1671, 0.6667, 0.5272], ["Ga", 0.3335, 0.9993, 0.5268], ["Ga", 0.1669, 0.1671, 0.5264], ["Ga", 0.3348, 0.5005, 0.5267], ["Ga", 0.5013, 0.8345, 0.527], ["Ga", 0.502, 0.3338, 0.5267], ["Ga", 0.6678, 0.6667, 0.5269], ["Ga", 0.8338, 0.0007, 0.527], ["Ga", 0.6675, 0.1676, 0.5279], ["Ga", 0.8333, 0.4994, 0.5275], ["Ga", 0.0008, 0.8332, 0.5268], ["Ga", 0.9999, 0.3328, 0.527], ["N", 0.0, 0.5, 0.5134], ["N", 0.1667, 0.8333, 0.5134], ["N", 0.0, 0.0, 0.5134], ["N", 0.1667, 0.3333, 0.5134], ["N", 0.3333, 0.6667, 0.5134], ["N", 0.3333, 0.1667, 0.5134], ["N", 0.5, 0.5, 0.5134], ["N", 0.6667, 0.8333, 0.5134], ["N", 0.5, 0.0, 0.5134], ["N", 0.6667, 0.3333, 0.5134], ["N", 0.8333, 0.6667, 0.5134], ["N", 0.8333, 0.1667, 0.5134], ["Ga", 0.0, 0.5, 0.473], ["Ga", 0.1667, 0.8333, 0.473], ["Ga", 0.0, 0.0, 0.473], ["Ga", 0.1667, 0.3333, 0.473], ["Ga", 0.3333, 0.6667, 0.473], ["Ga", 0.3333, 0.1667, 0.473], ["Ga", 0.5, 0.5, 0.473], ["Ga", 0.6667, 0.8333, 0.473], ["Ga", 0.5, 0.0, 0.473], ["Ga", 0.6667, 0.3333, 0.473], ["Ga", 0.8333, 0.6667, 0.473], ["Ga", 0.8333, 0.1667, 0.473], ["N", 0.1667, 0.6667, 0.4597], ["N", 0.3333, 1.0, 0.4597], ["N", 0.1667, 0.1667, 0.4597], ["N", 0.3333, 0.5, 0.4597], ["N", 0.5, 0.8333, 0.4597], ["N", 0.5, 0.3333, 0.4597], ["N", 0.6667, 0.6667, 0.4597], ["N", 0.8333, 1.0, 0.4597], ["N", 0.6667, 0.1667, 0.4597], ["N", 0.8333, 0.5, 0.4597], ["N", 0.0, 0.8333, 0.4597], ["N", 1.0, 0.3333, 0.4597], ["Ga", 0.1667, 0.6667, 0.4192], ["Ga", 0.3333, 1.0, 0.4192], ["Ga", 0.1667, 0.1667, 0.4192], ["Ga", 0.3333, 0.5, 0.4192], ["Ga", 0.5, 0.8333, 0.4192], ["Ga", 0.5, 0.3333, 0.4192], ["Ga", 0.6667, 0.6667, 0.4192], ["Ga", 0.8333, 1.0, 0.4192], ["Ga", 0.6667, 0.1667, 0.4192], ["Ga", 0.8333, 0.5, 0.4192], ["Ga", 0.0, 0.8333, 0.4192], ["Ga", 1.0, 0.3333, 0.4192], ["N", 0.0, 0.5, 0.406], ["N", 0.1667, 0.8333, 0.406], ["N", 0.0, 0.0, 0.406], ["N", 0.1667, 0.3333, 0.406], ["N", 0.3333, 0.6667, 0.406], ["N", 0.3333, 0.1667, 0.406], ["N", 0.5, 0.5, 0.406], ["N", 0.6667, 0.8333, 0.406], ["N", 0.5, 0.0, 0.406], ["N", 0.6667, 0.3333, 0.406], ["N", 0.8333, 0.6667, 0.406], ["N", 0.8333, 0.1667, 0.406], ["Ga", 0.0, 0.5, 0.3655], ["Ga", 0.1667, 0.8333, 0.3655], ["Ga", 0.0, 0.0, 0.3655], ["Ga", 0.1667, 0.3333, 0.3655], ["Ga", 0.3333, 0.6667, 0.3655], ["Ga", 0.3333, 0.1667, 0.3655], ["Ga", 0.5, 0.5, 0.3655], ["Ga", 0.6667, 0.8333, 0.3655], ["Ga", 0.5, 0.0, 0.3655], ["Ga", 0.6667, 0.3333, 0.3655], ["Ga", 0.8333, 0.6667, 0.3655], ["Ga", 0.8333, 0.1667, 0.3655], ["N", 0.1667, 0.6667, 0.3523], ["N", 0.3333, 1.0, 0.3523], ["N", 0.1667, 0.1667, 0.3523], ["N", 0.3333, 0.5, 0.3523], ["N", 0.5, 0.8333, 0.3523], ["N", 0.5, 0.3333, 0.3523], ["N", 0.6667, 0.6667, 0.3523], ["N", 0.8333, 1.0, 0.3523], ["N", 0.6667, 0.1667, 0.3523], ["N", 0.8333, 0.5, 0.3523], ["N", 0.0, 0.8333, 0.3523], ["N", 1.0, 0.3333, 0.3523], ["H", 0.3333, 1.0, 0.3312], ["H", 0.1667, 0.1667, 0.3312], ["H", 0.3333, 0.5, 0.3312], ["H", 0.5, 0.8333, 0.3312], ["H", 0.6667, 0.6667, 0.3312], ["H", 0.6667, 0.1667, 0.3312], ["H", 0.8333, 0.5, 0.3312], ["H", 0.0, 0.8333, 0.3312], ["H", 1.0, 0.3333, 0.3312], ["Ga", 0.9993, 0.4945, 0.9982], ["Ga", 0.1715, 0.8307, 0.9998], ["Ga", 0.9969, 0.9951, 0.0007], ["Ga", 0.1655, 0.327, 0.9999], ["Ga", 0.3352, 0.6702, 0.0011], ["Ga", 0.3326, 0.1635, 0.0002], ["Ga", 0.5018, 0.4973, 0.0004], ["Ga", 0.6662, 0.8278, 0.9999], ["Ga", 0.5036, 0.9995, 0.9991], ["Ga", 0.6661, 0.3309, 0.9997], ["Ga", 0.8386, 0.6638, 0.9997], ["Ga", 0.8346, 0.1639, 0.0019], ["N", 0.1631, 0.6614, 0.013], ["N", 0.3367, 0.9978, 0.0126], ["N", 0.167, 0.1636, 0.0139], ["N", 0.3331, 0.4986, 0.0125], ["N", 0.5014, 0.8345, 0.0138], ["N", 0.4991, 0.3302, 0.0133], ["N", 0.6702, 0.6628, 0.0132], ["N", 0.8312, 0.996, 0.0142], ["N", 0.6671, 0.1654, 0.0133], ["N", 0.8347, 0.4956, 0.0127], ["N", 0.004, 0.8297, 0.0137], ["N", 0.0017, 0.3318, 0.0133], ["Ga", 0.1655, 0.6657, 0.0534], ["Ga", 0.3339, 0.9996, 0.0533], ["Ga", 0.1667, 0.1663, 0.0538], ["Ga", 0.3333, 0.4996, 0.0533], ["Ga", 0.5007, 0.8341, 0.0537], ["Ga", 0.5, 0.333, 0.0536], ["Ga", 0.6675, 0.6665, 0.0535], ["Ga", 0.8331, 0.9992, 0.054], ["Ga", 0.6663, 0.1664, 0.0536], ["Ga", 0.8338, 0.4996, 0.0532], ["Ga", 0.0005, 0.8328, 0.0536], ["Ga", 0.0006, 0.3338, 0.0536], ["N", 0.0, 0.5, 0.067], ["N", 0.1667, 0.8333, 0.067], ["N", 0.0, 0.0, 0.067], ["N", 0.1667, 0.3333, 0.067], ["N", 0.3333, 0.6667, 0.067], ["N", 0.3333, 0.1667, 0.067], ["N", 0.5, 0.5, 0.067], ["N", 0.6667, 0.8333, 0.067], ["N", 0.5, 0.0, 0.067], ["N", 0.6667, 0.3333, 0.067], ["N", 0.8333, 0.6667, 0.067], ["N", 0.8333, 0.1667, 0.067], ["Ga", 0.0, 0.5, 0.1075], ["Ga", 0.1667, 0.8333, 0.1075], ["Ga", 0.0, 0.0, 0.1075], ["Ga", 0.1667, 0.3333, 0.1075], ["Ga", 0.3333, 0.6667, 0.1075], ["Ga", 0.3333, 0.1667, 0.1075], ["Ga", 0.5, 0.5, 0.1075], ["Ga", 0.6667, 0.8333, 0.1075], ["Ga", 0.5, 0.0, 0.1075], ["Ga", 0.6667, 0.3333, 0.1075], ["Ga", 0.8333, 0.6667, 0.1075], ["Ga", 0.8333, 0.1667, 0.1075], ["N", 0.1667, 0.6667, 0.1207], ["N", 0.3333, 1.0, 0.1207], ["N", 0.1667, 0.1667, 0.1207], ["N", 0.3333, 0.5, 0.1207], ["N", 0.5, 0.8333, 0.1207], ["N", 0.5, 0.3333, 0.1207], ["N", 0.6667, 0.6667, 0.1207], ["N", 0.8333, 1.0, 0.1207], ["N", 0.6667, 0.1667, 0.1207], ["N", 0.8333, 0.5, 0.1207], ["N", 0.0, 0.8333, 0.1207], ["N", 1.0, 0.3333, 0.1207], ["Ga", 0.1667, 0.6667, 0.1612], ["Ga", 0.3333, 1.0, 0.1612], ["Ga", 0.1667, 0.1667, 0.1612], ["Ga", 0.3333, 0.5, 0.1612], ["Ga", 0.5, 0.8333, 0.1612], ["Ga", 0.5, 0.3333, 0.1612], ["Ga", 0.6667, 0.6667, 0.1612], ["Ga", 0.8333, 1.0, 0.1612], ["Ga", 0.6667, 0.1667, 0.1612], ["Ga", 0.8333, 0.5, 0.1612], ["Ga", 0.0, 0.8333, 0.1612], ["Ga", 1.0, 0.3333, 0.1612], ["N", 0.0, 0.5, 0.1744], ["N", 0.1667, 0.8333, 0.1744], ["N", 0.0, 0.0, 0.1744], ["N", 0.1667, 0.3333, 0.1744], ["N", 0.3333, 0.6667, 0.1744], ["N", 0.3333, 0.1667, 0.1744], ["N", 0.5, 0.5, 0.1744], ["N", 0.6667, 0.8333, 0.1744], ["N", 0.5, 0.0, 0.1744], ["N", 0.6667, 0.3333, 0.1744], ["N", 0.8333, 0.6667, 0.1744], ["N", 0.8333, 0.1667, 0.1744], ["Ga", 0.0, 0.5, 0.2149], ["Ga", 0.1667, 0.8333, 0.2149], ["Ga", 0.0, 0.0, 0.2149], ["Ga", 0.1667, 0.3333, 0.2149], ["Ga", 0.3333, 0.6667, 0.2149], ["Ga", 0.3333, 0.1667, 0.2149], ["Ga", 0.5, 0.5, 0.2149], ["Ga", 0.6667, 0.8333, 0.2149], ["Ga", 0.5, 0.0, 0.2149], ["Ga", 0.6667, 0.3333, 0.2149], ["Ga", 0.8333, 0.6667, 0.2149], ["Ga", 0.8333, 0.1667, 0.2149], ["N", 0.1667, 0.6667, 0.2281], ["N", 0.3333, 1.0, 0.2281], ["N", 0.1667, 0.1667, 0.2281], ["N", 0.3333, 0.5, 0.2281], ["N", 0.5, 0.8333, 0.2281], ["N", 0.5, 0.3333, 0.2281], ["N", 0.6667, 0.6667, 0.2281], ["N", 0.8333, 1.0, 0.2281], ["N", 0.6667, 0.1667, 0.2281], ["N", 0.8333, 0.5, 0.2281], ["N", 0.0, 0.8333, 0.2281], ["N", 1.0, 0.3333, 0.2281], ["H", 0.3333, 1.0, 0.2492], ["H", 0.1667, 0.1667, 0.2492], ["H", 0.3333, 0.5, 0.2492], ["H", 0.5, 0.8333, 0.2492], ["H", 0.6667, 0.6667, 0.2492], ["H", 0.6667, 0.1667, 0.2492], ["H", 0.8333, 0.5, 0.2492], ["H", 0.0, 0.8333, 0.2492], ["H", 1.0, 0.3333, 0.2492], ["O", 0.0207, 0.2735, 0.8353], ["Ga", 0.2258, 0.3689, 0.7439], ["Ga", 0.7213, 0.9884, 0.7793], ["Ga", 0.0155, 0.8496, 0.636], ["O", 0.0209, 0.892, 0.7443], ["O", 0.3437, 0.4437, 0.7128], ["In", 0.68, 0.6778, 0.9431], ["Ga", 0.9984, 0.6208, 0.8157], ["Ga", 0.1133, 0.9473, 0.6924], ["O", 0.9021, 0.5988, 0.7162], ["O", 0.5435, 0.803, 0.8756], ["O", 0.2685, 0.5719, 0.9127], ["O", 0.5101, 0.4844, 0.6186], ["O", 0.8247, 0.2836, 0.6725], ["Ga", 0.3868, 0.4268, 0.8469], ["Ga", 0.5903, 0.3969, 0.8925], ["Ga", 0.6051, 0.1725, 0.7466], ["N", 0.0442, 0.7629, 0.8449], ["O", 0.5248, 0.0145, 0.9595], ["Ga", 0.2836, 0.6559, 0.8357], ["In", 0.4943, 0.1689, 0.938], ["O", 0.3676, 0.8532, 0.8338], ["Ga", 0.8126, 0.6625, 0.6837], ["O", 0.4725, 0.509, 0.7677], ["O", 0.7901, 0.2501, 0.7347], ["O", 0.0088, 0.6504, 0.7775], ["O", 0.1746, 0.8289, 0.9602], ["O", 0.9808, 0.4617, 0.959], ["Ga", 0.4281, 0.1634, 0.7017], ["Ga", 0.991, 0.3077, 0.945], ["O", 0.6635, 0.2822, 0.9072], ["Ga", 0.0546, 0.0374, 0.7671], ["In", 0.8549, 0.0015, 0.6682], ["Ga", 0.4061, 0.3282, 0.7849], ["O", 0.8995, 0.4866, 0.8954], ["In", 0.3285, 0.5037, 0.9464], ["Ga", 0.0764, 0.6317, 0.6973], ["O", 0.2979, 0.2942, 0.8198], ["N", 0.1556, 0.3123, 0.9595], ["O", 0.4678, 0.6329, 0.6629], ["O", 0.3232, 0.6743, 0.9633], ["O", 0.8699, 0.9417, 0.8584], ["O", 0.5898, 0.0543, 0.7766], ["O", 0.0522, 0.9918, 0.8086], ["Ga", 0.3367, 0.0242, 0.6356], ["N", 0.7355, 0.6919, 0.8182], ["O", 0.4653, 0.7573, 0.7148], ["Ga", 0.1511, 0.4355, 0.8878], ["O", 0.8412, 0.1693, 0.6204], ["N", 0.9319, 0.8526, 0.6727], ["O", 0.2653, 0.3594, 0.8764], ["In", 0.8374, 0.1009, 0.8379], ["In", 0.9316, 0.0596, 0.899], ["Ga", 0.535, 0.3608, 0.6454], ["Ga", 0.9307, 0.8424, 0.8332], ["O", 0.6857, 0.822, 0.6178], ["O", 0.5719, 0.3677, 0.7993], ["In", 0.2765, 0.7631, 0.9296], ["O", 0.2734, 0.0888, 0.858], ["In", 0.3362, 0.8359, 0.7289], ["Ga", 0.8973, 0.163, 0.733], ["O", 0.8414, 0.4833, 0.8327], ["In", 0.1838, 0.6692, 0.6386], ["O", 0.1382, 0.7693, 0.9002], ["Ga", 0.0192, 0.6324, 0.8743], ["O", 0.8701, 0.6789, 0.6187], ["O", 0.3263, 0.1581, 0.9617], ["O", 0.3476, 0.3373, 0.6605], ["N", 0.1817, 0.8439, 0.6217], ["O", 0.1955, 0.0256, 0.6578], ["O", 0.4117, 0.5943, 0.8337], ["Ga", 0.8544, 0.51, 0.6334], ["O", 0.1455, 0.5867, 0.8099], ["O", 0.5592, 0.4428, 0.8569], ["N", 0.9161, 0.1058, 0.7706], ["O", 0.7977, 0.9971, 0.7126], ["O", 0.6936, 0.5566, 0.912], ["O", 0.1674, 0.6301, 0.7316], ["Ga", 0.8199, 0.2903, 0.8903], ["N", 0.0011, 0.9899, 0.9624], ["N", 0.5706, 0.3058, 0.7255], ["N", 0.9809, 0.2851, 0.9043], ["O", 0.4227, 0.9557, 0.902], ["Ga", 0.5884, 0.9744, 0.8869], ["O", 0.6656, 0.4763, 0.6755], ["O", 0.1866, 0.832, 0.6988], ["In", 0.093, 0.2853, 0.7966], ["O", 0.3365, 0.1754, 0.6166], ["In", 0.5672, 0.4934, 0.7285], ["O", 0.1973, 0.3492, 0.6182], ["Ga", 0.6834, 0.9941, 0.9493], ["O", 0.682, 0.6841, 0.7082], ["Ga", 0.2025, 0.2638, 0.6908], ["Ga", 0.0177, 0.8405, 0.9517], ["Ga", 0.2382, 0.098, 0.8209], ["Ga", 0.1641, 0.6196, 0.7704], ["O", 0.0258, 0.0068, 0.6172], ["Ga", 0.3493, 0.602, 0.693], ["Ga", 0.4114, 0.9456, 0.7973], ["O", 0.2443, 0.1298, 0.7074], ["In", 0.0063, 0.3352, 0.6462], ["Ga", 0.1766, 0.169, 0.6364], ["N", 0.1166, 0.0738, 0.9106], ["N", 0.8573, 0.6686, 0.9596], ["In", 0.8195, 0.486, 0.9372], ["O", 0.4223, 0.2657, 0.9076], ["N", 0.6783, 0.3477, 0.6237], ["O", 0.1518, 0.5707, 0.8643], ["N", 0.0563, 0.1881, 0.6638], ["Ga", 0.1586, 0.144, 0.9474], ["O", 0.7157, 0.1385, 0.8661], ["O", 0.501, 0.5043, 0.9617], ["Ga", 0.6487, 0.6618, 0.7808], ["O", 0.9436, 0.6057, 0.6664], ["In", 0.667, 0.1528, 0.6434], ["O", 0.6562, 0.3321, 0.9618], ["O", 0.467, 0.0411, 0.7225], ["N", 0.0091, 0.4936, 0.6201], ["O", 0.328, 0.8014, 0.7724], ["O", 0.8334, 0.1619, 0.963], ["O", 0.6807, 0.942, 0.8163], ["Ga", 0.6853, 0.491, 0.8248], ["Ga", 0.9274, 0.7005, 0.7495], ["N", 0.2215, 0.2266, 0.7682], ["O", 0.0773, 0.2673, 0.7197], ["In", 0.7647, 0.3778, 0.7014], ["In", 0.6255, 0.7651, 0.8426], ["O", 0.6544, 0.816, 0.7619], ["O", 0.7433, 0.6065, 0.7586], ["O", 0.646, 0.9564, 0.662], ["O", 0.1685, 0.4522, 0.7694], ["In", 0.2663, 0.9017, 0.8676], ["Ga", 0.3657, 0.49, 0.6363], ["Ga", 0.2585, 0.19, 0.8877], ["N", 0.179, 0.5634, 0.6758], ["Ga", 0.5487, 0.7952, 0.6406], ["O", 0.4819, 0.1673, 0.6646], ["O", 0.3523, 0.0708, 0.7986], ["N", 0.645, 0.8227, 0.9615], ["Ga", 0.654, 0.823, 0.722], ["O", 0.7321, 0.019, 0.9126], ["O", 0.3657, 0.6681, 0.619], ["O", 0.4869, 0.0055, 0.62]]}, "structure_after_r2scan": {"lattice_angstrom": [[9.567, 5.524, 0.0], [-9.567, 5.524, 0.0], [0.0, 0.0, 48.341]], "sites_fractional": [["Ga", 0.0017, 0.4969, 0.5811], ["Ga", 0.1681, 0.8343, 0.5815], ["Ga", 0.0021, 0.0028, 0.5789], ["Ga", 0.171, 0.3384, 0.5791], ["Ga", 0.3404, 0.6705, 0.5795], ["Ga", 0.3348, 0.1704, 0.5784], ["Ga", 0.5063, 0.4999, 0.5804], ["Ga", 0.6714, 0.8342, 0.5809], ["Ga", 0.4989, 0.0028, 0.5808], ["Ga", 0.6675, 0.3355, 0.5832], ["Ga", 0.8375, 0.6698, 0.58], ["Ga", 0.8345, 0.1663, 0.5822], ["N", 0.1702, 0.6674, 0.5678], ["N", 0.3329, 0.0008, 0.5669], ["N", 0.1685, 0.171, 0.5663], ["N", 0.3402, 0.5038, 0.5671], ["N", 0.5047, 0.8387, 0.5676], ["N", 0.5042, 0.3344, 0.5668], ["N", 0.6698, 0.6668, 0.5671], ["N", 0.8348, 0.0018, 0.5672], ["N", 0.668, 0.1689, 0.5685], ["N", 0.8351, 0.5001, 0.5677], ["N", 0.0037, 0.8357, 0.5667], ["N", 0.0012, 0.3316, 0.5672], ["Ga", 0.1667, 0.6667, 0.5272], ["Ga", 0.3331, 0.9995, 0.5267], ["Ga", 0.1667, 0.1673, 0.5262], ["Ga", 0.3346, 0.5005, 0.5266], ["Ga", 0.5011, 0.8346, 0.527], ["Ga", 0.5017, 0.3339, 0.5267], ["Ga", 0.6672, 0.6667, 0.5269], ["Ga", 0.8332, 0.0007, 0.527], ["Ga", 0.6671, 0.1676, 0.5277], ["Ga", 0.8331, 0.4995, 0.5274], ["Ga", 0.0006, 0.8333, 0.5267], ["Ga", 0.9995, 0.3328, 0.5269], ["N", 0.0, 0.5, 0.5134], ["N", 0.1667, 0.8333, 0.5134], ["N", 0.0, 0.0, 0.5134], ["N", 0.1667, 0.3333, 0.5134], ["N", 0.3333, 0.6667, 0.5134], ["N", 0.3333, 0.1667, 0.5134], ["N", 0.5, 0.5, 0.5134], ["N", 0.6667, 0.8333, 0.5134], ["N", 0.5, 0.0, 0.5134], ["N", 0.6667, 0.3333, 0.5134], ["N", 0.8333, 0.6667, 0.5134], ["N", 0.8333, 0.1667, 0.5134], ["Ga", 0.0, 0.5, 0.473], ["Ga", 0.1667, 0.8333, 0.473], ["Ga", 0.0, 0.0, 0.473], ["Ga", 0.1667, 0.3333, 0.473], ["Ga", 0.3333, 0.6667, 0.473], ["Ga", 0.3333, 0.1667, 0.473], ["Ga", 0.5, 0.5, 0.473], ["Ga", 0.6667, 0.8333, 0.473], ["Ga", 0.5, 0.0, 0.473], ["Ga", 0.6667, 0.3333, 0.473], ["Ga", 0.8333, 0.6667, 0.473], ["Ga", 0.8333, 0.1667, 0.473], ["N", 0.1667, 0.6667, 0.4597], ["N", 0.3333, 1.0, 0.4597], ["N", 0.1667, 0.1667, 0.4597], ["N", 0.3333, 0.5, 0.4597], ["N", 0.5, 0.8333, 0.4597], ["N", 0.5, 0.3333, 0.4597], ["N", 0.6667, 0.6667, 0.4597], ["N", 0.8333, 1.0, 0.4597], ["N", 0.6667, 0.1667, 0.4597], ["N", 0.8333, 0.5, 0.4597], ["N", 0.0, 0.8333, 0.4597], ["N", 1.0, 0.3333, 0.4597], ["Ga", 0.1667, 0.6667, 0.4192], ["Ga", 0.3333, 1.0, 0.4192], ["Ga", 0.1667, 0.1667, 0.4192], ["Ga", 0.3333, 0.5, 0.4192], ["Ga", 0.5, 0.8333, 0.4192], ["Ga", 0.5, 0.3333, 0.4192], ["Ga", 0.6667, 0.6667, 0.4192], ["Ga", 0.8333, 1.0, 0.4192], ["Ga", 0.6667, 0.1667, 0.4192], ["Ga", 0.8333, 0.5, 0.4192], ["Ga", 0.0, 0.8333, 0.4192], ["Ga", 1.0, 0.3333, 0.4192], ["N", 0.0, 0.5, 0.406], ["N", 0.1667, 0.8333, 0.406], ["N", 0.0, 0.0, 0.406], ["N", 0.1667, 0.3333, 0.406], ["N", 0.3333, 0.6667, 0.406], ["N", 0.3333, 0.1667, 0.406], ["N", 0.5, 0.5, 0.406], ["N", 0.6667, 0.8333, 0.406], ["N", 0.5, 0.0, 0.406], ["N", 0.6667, 0.3333, 0.406], ["N", 0.8333, 0.6667, 0.406], ["N", 0.8333, 0.1667, 0.406], ["Ga", 0.0, 0.5, 0.3655], ["Ga", 0.1667, 0.8333, 0.3655], ["Ga", 0.0, 0.0, 0.3655], ["Ga", 0.1667, 0.3333, 0.3655], ["Ga", 0.3333, 0.6667, 0.3655], ["Ga", 0.3333, 0.1667, 0.3655], ["Ga", 0.5, 0.5, 0.3655], ["Ga", 0.6667, 0.8333, 0.3655], ["Ga", 0.5, 0.0, 0.3655], ["Ga", 0.6667, 0.3333, 0.3655], ["Ga", 0.8333, 0.6667, 0.3655], ["Ga", 0.8333, 0.1667, 0.3655], ["N", 0.1667, 0.6667, 0.3523], ["N", 0.3333, 1.0, 0.3523], ["N", 0.1667, 0.1667, 0.3523], ["N", 0.3333, 0.5, 0.3523], ["N", 0.5, 0.8333, 0.3523], ["N", 0.5, 0.3333, 0.3523], ["N", 0.6667, 0.6667, 0.3523], ["N", 0.8333, 1.0, 0.3523], ["N", 0.6667, 0.1667, 0.3523], ["N", 0.8333, 0.5, 0.3523], ["N", 0.0, 0.8333, 0.3523], ["N", 1.0, 0.3333, 0.3523], ["H", 0.3333, 1.0, 0.3312], ["H", 0.1667, 0.1667, 0.3312], ["H", 0.3333, 0.5, 0.3312], ["H", 0.5, 0.8333, 0.3312], ["H", 0.6667, 0.6667, 0.3312], ["H", 0.6667, 0.1667, 0.3312], ["H", 0.8333, 0.5, 0.3312], ["H", 0.0, 0.8333, 0.3312], ["H", 1.0, 0.3333, 0.3312], ["Ga", 0.9952, 0.4954, 0.9983], ["Ga", 0.1678, 0.8313, 0.0001], ["Ga", 0.9935, 0.9959, 0.0007], ["Ga", 0.1616, 0.3285, 0.9996], ["Ga", 0.3321, 0.6719, 0.0009], ["Ga", 0.3284, 0.1641, 0.9998], ["Ga", 0.4976, 0.4981, 0.0], ["Ga", 0.6628, 0.8297, 1.0], ["Ga", 0.4995, 0.0008, 0.9992], ["Ga", 0.6619, 0.3309, 0.9993], ["Ga", 0.8343, 0.6642, 0.9998], ["Ga", 0.8311, 0.1645, 0.0016], ["N", 0.16, 0.662, 0.013], ["N", 0.3331, 0.9991, 0.0126], ["N", 0.1638, 0.1651, 0.0136], ["N", 0.3298, 0.4997, 0.0123], ["N", 0.4981, 0.8359, 0.0138], ["N", 0.4956, 0.3309, 0.013], ["N", 0.6662, 0.6636, 0.013], ["N", 0.8287, 0.9975, 0.0142], ["N", 0.6642, 0.1664, 0.0132], ["N", 0.8307, 0.4959, 0.0126], ["N", 0.0005, 0.8304, 0.0136], ["N", 0.9982, 0.3326, 0.0131], ["Ga", 0.1651, 0.6657, 0.0535], ["Ga", 0.3337, 0.9999, 0.0534], ["Ga", 0.1665, 0.1666, 0.0537], ["Ga", 0.3328, 0.4998, 0.0533], ["Ga", 0.5003, 0.8344, 0.0538], ["Ga", 0.4996, 0.3331, 0.0534], ["Ga", 0.667, 0.6665, 0.0535], ["Ga", 0.8328, 0.9995, 0.054], ["Ga", 0.666, 0.1666, 0.0536], ["Ga", 0.8332, 0.4995, 0.0532], ["Ga", 0.0001, 0.8329, 0.0537], ["Ga", 0.0002, 0.3338, 0.0536], ["N", 0.0, 0.5, 0.067], ["N", 0.1667, 0.8333, 0.067], ["N", 0.0, 0.0, 0.067], ["N", 0.1667, 0.3333, 0.067], ["N", 0.3333, 0.6667, 0.067], ["N", 0.3333, 0.1667, 0.067], ["N", 0.5, 0.5, 0.067], ["N", 0.6667, 0.8333, 0.067], ["N", 0.5, 0.0, 0.067], ["N", 0.6667, 0.3333, 0.067], ["N", 0.8333, 0.6667, 0.067], ["N", 0.8333, 0.1667, 0.067], ["Ga", 0.0, 0.5, 0.1075], ["Ga", 0.1667, 0.8333, 0.1075], ["Ga", 0.0, 0.0, 0.1075], ["Ga", 0.1667, 0.3333, 0.1075], ["Ga", 0.3333, 0.6667, 0.1075], ["Ga", 0.3333, 0.1667, 0.1075], ["Ga", 0.5, 0.5, 0.1075], ["Ga", 0.6667, 0.8333, 0.1075], ["Ga", 0.5, 0.0, 0.1075], ["Ga", 0.6667, 0.3333, 0.1075], ["Ga", 0.8333, 0.6667, 0.1075], ["Ga", 0.8333, 0.1667, 0.1075], ["N", 0.1667, 0.6667, 0.1207], ["N", 0.3333, 1.0, 0.1207], ["N", 0.1667, 0.1667, 0.1207], ["N", 0.3333, 0.5, 0.1207], ["N", 0.5, 0.8333, 0.1207], ["N", 0.5, 0.3333, 0.1207], ["N", 0.6667, 0.6667, 0.1207], ["N", 0.8333, 1.0, 0.1207], ["N", 0.6667, 0.1667, 0.1207], ["N", 0.8333, 0.5, 0.1207], ["N", 0.0, 0.8333, 0.1207], ["N", 1.0, 0.3333, 0.1207], ["Ga", 0.1667, 0.6667, 0.1612], ["Ga", 0.3333, 1.0, 0.1612], ["Ga", 0.1667, 0.1667, 0.1612], ["Ga", 0.3333, 0.5, 0.1612], ["Ga", 0.5, 0.8333, 0.1612], ["Ga", 0.5, 0.3333, 0.1612], ["Ga", 0.6667, 0.6667, 0.1612], ["Ga", 0.8333, 1.0, 0.1612], ["Ga", 0.6667, 0.1667, 0.1612], ["Ga", 0.8333, 0.5, 0.1612], ["Ga", 0.0, 0.8333, 0.1612], ["Ga", 1.0, 0.3333, 0.1612], ["N", 0.0, 0.5, 0.1744], ["N", 0.1667, 0.8333, 0.1744], ["N", 0.0, 0.0, 0.1744], ["N", 0.1667, 0.3333, 0.1744], ["N", 0.3333, 0.6667, 0.1744], ["N", 0.3333, 0.1667, 0.1744], ["N", 0.5, 0.5, 0.1744], ["N", 0.6667, 0.8333, 0.1744], ["N", 0.5, 0.0, 0.1744], ["N", 0.6667, 0.3333, 0.1744], ["N", 0.8333, 0.6667, 0.1744], ["N", 0.8333, 0.1667, 0.1744], ["Ga", 0.0, 0.5, 0.2149], ["Ga", 0.1667, 0.8333, 0.2149], ["Ga", 0.0, 0.0, 0.2149], ["Ga", 0.1667, 0.3333, 0.2149], ["Ga", 0.3333, 0.6667, 0.2149], ["Ga", 0.3333, 0.1667, 0.2149], ["Ga", 0.5, 0.5, 0.2149], ["Ga", 0.6667, 0.8333, 0.2149], ["Ga", 0.5, 0.0, 0.2149], ["Ga", 0.6667, 0.3333, 0.2149], ["Ga", 0.8333, 0.6667, 0.2149], ["Ga", 0.8333, 0.1667, 0.2149], ["N", 0.1667, 0.6667, 0.2281], ["N", 0.3333, 1.0, 0.2281], ["N", 0.1667, 0.1667, 0.2281], ["N", 0.3333, 0.5, 0.2281], ["N", 0.5, 0.8333, 0.2281], ["N", 0.5, 0.3333, 0.2281], ["N", 0.6667, 0.6667, 0.2281], ["N", 0.8333, 1.0, 0.2281], ["N", 0.6667, 0.1667, 0.2281], ["N", 0.8333, 0.5, 0.2281], ["N", 0.0, 0.8333, 0.2281], ["N", 1.0, 0.3333, 0.2281], ["H", 0.3333, 1.0, 0.2492], ["H", 0.1667, 0.1667, 0.2492], ["H", 0.3333, 0.5, 0.2492], ["H", 0.5, 0.8333, 0.2492], ["H", 0.6667, 0.6667, 0.2492], ["H", 0.6667, 0.1667, 0.2492], ["H", 0.8333, 0.5, 0.2492], ["H", 0.0, 0.8333, 0.2492], ["H", 1.0, 0.3333, 0.2492], ["O", 0.9952, 0.2782, 0.8352], ["Ga", 0.2032, 0.3723, 0.7439], ["Ga", 0.6988, 0.9914, 0.7792], ["Ga", 0.0062, 0.8509, 0.6356], ["O", 0.9986, 0.8939, 0.7454], ["O", 0.3251, 0.4439, 0.7132], ["In", 0.6742, 0.6827, 0.9432], ["Ga", 0.9784, 0.6246, 0.8164], ["Ga", 0.0985, 0.9484, 0.6916], ["O", 0.8837, 0.6028, 0.7166], ["O", 0.5151, 0.8093, 0.8744], ["O", 0.2534, 0.5749, 0.913], ["O", 0.5, 0.483, 0.6189], ["O", 0.8113, 0.2834, 0.6724], ["Ga", 0.367, 0.433, 0.8467], ["Ga", 0.5736, 0.4044, 0.8926], ["Ga", 0.585, 0.1746, 0.746], ["N", 0.0236, 0.7673, 0.8458], ["O", 0.5164, 0.017, 0.9596], ["Ga", 0.2661, 0.6645, 0.8362], ["In", 0.4823, 0.1692, 0.937], ["O", 0.3438, 0.8608, 0.8338], ["Ga", 0.7973, 0.6622, 0.684], ["O", 0.4523, 0.512, 0.7678], ["O", 0.7688, 0.2485, 0.7339], ["O", 0.9885, 0.6542, 0.7782], ["O", 0.167, 0.8286, 0.9606], ["O", 0.9716, 0.4635, 0.9591], ["Ga", 0.4108, 0.1655, 0.7013], ["Ga", 0.9824, 0.3108, 0.9449], ["O", 0.6466, 0.2878, 0.9061], ["Ga", 0.0325, 0.0402, 0.7677], ["In", 0.8408, 0.9996, 0.6672], ["Ga", 0.3826, 0.3322, 0.7852], ["O", 0.8881, 0.4916, 0.8959], ["In", 0.3209, 0.5065, 0.9458], ["Ga", 0.0599, 0.6325, 0.6974], ["O", 0.2743, 0.2983, 0.8202], ["N", 0.148, 0.3149, 0.959], ["O", 0.4544, 0.6313, 0.6631], ["O", 0.3207, 0.6788, 0.9631], ["O", 0.8478, 0.9446, 0.8587], ["O", 0.5684, 0.0585, 0.7764], ["O", 0.0304, 0.9956, 0.8093], ["Ga", 0.3269, 0.0247, 0.6354], ["N", 0.7155, 0.6966, 0.8183], ["O", 0.4488, 0.7594, 0.7147], ["Ga", 0.1328, 0.4413, 0.888], ["O", 0.8317, 0.1687, 0.6204], ["N", 0.9179, 0.8513, 0.6721], ["O", 0.2465, 0.3656, 0.8763], ["In", 0.8153, 0.1021, 0.8375], ["In", 0.9156, 0.0639, 0.8989], ["Ga", 0.5265, 0.3598, 0.6448], ["Ga", 0.9095, 0.8452, 0.8337], ["O", 0.6767, 0.8214, 0.6181], ["O", 0.5471, 0.3692, 0.8002], ["In", 0.2661, 0.7661, 0.93], ["O", 0.259, 0.0972, 0.858], ["In", 0.3186, 0.8364, 0.7288], ["Ga", 0.8768, 0.1626, 0.7326], ["O", 0.8195, 0.4863, 0.8326], ["In", 0.1764, 0.6704, 0.6385], ["O", 0.1252, 0.7766, 0.9012], ["Ga", 0.0044, 0.6407, 0.8753], ["O", 0.8639, 0.6791, 0.6183], ["O", 0.3166, 0.1573, 0.9612], ["O", 0.3305, 0.3345, 0.6609], ["N", 0.1731, 0.8445, 0.6217], ["O", 0.1851, 0.0259, 0.6576], ["O", 0.3917, 0.5998, 0.8332], ["Ga", 0.8464, 0.5103, 0.6331], ["O", 0.1264, 0.5918, 0.8106], ["O", 0.5395, 0.4509, 0.8572], ["N", 0.8941, 0.1084, 0.7707], ["O", 0.7827, 0.997, 0.7121], ["O", 0.6847, 0.5649, 0.9111], ["O", 0.1467, 0.6328, 0.7322], ["Ga", 0.8045, 0.2959, 0.89], ["N", 0.9944, 0.9896, 0.9622], ["N", 0.5526, 0.308, 0.7251], ["N", 0.9641, 0.2879, 0.9043], ["O", 0.4094, 0.9683, 0.903], ["Ga", 0.5713, 0.9812, 0.8871], ["O", 0.6489, 0.4764, 0.6752], ["O", 0.1693, 0.8322, 0.6987], ["In", 0.0702, 0.2888, 0.7966], ["O", 0.3296, 0.1769, 0.6167], ["In", 0.549, 0.4949, 0.7288], ["O", 0.1885, 0.3491, 0.6181], ["Ga", 0.6726, 0.9964, 0.9494], ["O", 0.6646, 0.6847, 0.708], ["Ga", 0.1845, 0.2634, 0.6912], ["Ga", 0.0108, 0.8402, 0.9518], ["Ga", 0.2174, 0.1028, 0.8211], ["Ga", 0.1438, 0.6238, 0.771], ["O", 0.0195, 0.0086, 0.6168], ["Ga", 0.3357, 0.603, 0.6929], ["Ga", 0.3894, 0.9513, 0.7971], ["O", 0.2263, 0.1295, 0.7074], ["In", 0.9948, 0.3348, 0.6464], ["Ga", 0.168, 0.1714, 0.6368], ["N", 0.1011, 0.0775, 0.91], ["N", 0.8489, 0.6699, 0.9596], ["In", 0.8085, 0.488, 0.9374], ["O", 0.4064, 0.2748, 0.9079], ["N", 0.6709, 0.3483, 0.6233], ["O", 0.1353, 0.5785, 0.8649], ["N", 0.0419, 0.1858, 0.6637], ["Ga", 0.1486, 0.1454, 0.9471], ["O", 0.6991, 0.143, 0.8663], ["O", 0.4946, 0.509, 0.9613], ["Ga", 0.6278, 0.6658, 0.781], ["O", 0.9244, 0.5984, 0.6672], ["In", 0.6567, 0.1529, 0.643], ["O", 0.6475, 0.3303, 0.9613], ["O", 0.4468, 0.0422, 0.7222], ["N", 0.0018, 0.4942, 0.6202], ["O", 0.3089, 0.8051, 0.7727], ["O", 0.8274, 0.162, 0.9627], ["O", 0.6572, 0.944, 0.8161], ["Ga", 0.6642, 0.4953, 0.8249], ["Ga", 0.9067, 0.7025, 0.7499], ["N", 0.199, 0.2304, 0.7683], ["O", 0.057, 0.2686, 0.7194], ["In", 0.7475, 0.3786, 0.7005], ["In", 0.6047, 0.7688, 0.8429], ["O", 0.6349, 0.8194, 0.7618], ["O", 0.7225, 0.6093, 0.759], ["O", 0.632, 0.9545, 0.6615], ["O", 0.1454, 0.455, 0.7694], ["In", 0.2486, 0.9103, 0.8684], ["Ga", 0.3554, 0.4874, 0.6367], ["Ga", 0.2433, 0.1989, 0.8878], ["N", 0.1658, 0.5658, 0.6762], ["Ga", 0.5366, 0.7925, 0.6404], ["O", 0.4712, 0.1702, 0.6645], ["O", 0.3274, 0.0743, 0.798], ["N", 0.6421, 0.8281, 0.9616], ["Ga", 0.6376, 0.8244, 0.7218], ["O", 0.7141, 0.0158, 0.9122], ["O", 0.3577, 0.6694, 0.6189], ["O", 0.4781, 0.0081, 0.6197]]}, "definitions": "The barrier for holes is the channel's valence edge less the insulator's, and that for electrons is the insulator's conduction edge less the channel's. By our own rule, the glass's valence edge passes over one filled level for every 20 anions, which in oxides usually puts it 0.2 to 0.7 eV under the highest, and with nitrogen can put it further. Its conduction edge passes over up to as many empty levels that are spread over fewer than ten atoms.", "run_times": ["r²SCAN and HSE06 on the channel's crystal (4 atoms): 11 s on 16 vCPUs (Intel Xeon).", "melt, quench and vibrations of the glass with PET-MAD, 6 runs (125 atoms): 2,183 to 3,270 s each on 4 vCPUs (AMD EPYC).", "r²SCAN relaxation of the glass in the DFT code, 5 runs (125 atoms): 107 to 531 s each on 16 vCPUs (AMD EPYC, Intel Xeon).", "levels of the glass in the DFT code, once with HSE06 and twice with dielectric-dependent PBE0, 5 runs (125 atoms): 410 to 652 s each on 16 vCPUs (AMD EPYC).", "r²SCAN relaxation of the glass in the DFT code, with no result: 263 s on 16 vCPUs (AMD EPYC).", "melt and quench of the insulator on the channel with PET-MAD, 10 runs (311 atoms): 1,279 to 1,990 s each on 16 vCPUs (AMD EPYC).", "r²SCAN relaxation of the stack in the DFT code, 10 runs (401 atoms): 484 to 831 s each on 16 vCPUs (AMD EPYC, Intel Xeon)."]}